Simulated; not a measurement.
{"fragment": "CH3C(O)CC(CH3)O", "formula": "C5H6O2", "covered_by": "O*, 6 in the cell, or 5.9 a nm²", "face": "RhAl(110)", "about": "Part of a network of reactions for the thermal atomic layer deposition of RhAl on itself. The slab was cut from the crystal at rev-vdW-DF2's lattice (a = 2.990 Å), and is 6.4 Å thick, with its lowest 50% of atoms held and Al and Rh outermost. In rev-vdW-DF2 it had the lowest surface energy of 8 endings of 5 low-index faces that aren't polar, each in its smallest cell, at chemical potentials midway between those of the film's equilibria with its two neighbouring solids. In rev-vdW-DF2's tests of this slab with Cl, CO and an adatom, a finer k-mesh than the energies' moved an energy of adsorption by up to 0.04 eV (2.3%), a wider cell (where the site was the same) by 0.009 eV (0.5%), and more held layers by 0.06 eV (3.7%), where the percentages are of those energies' mean size.", "method": "Plane-wave PAW DFT in our DFT code. rev-vdW-DF2 made the structures and vibrations, from starts that learned potentials proposed, and r²SCAN+rVV10, optB88-vdW and RPBE are single points on those structures. optB88-vdW is close kin to rev-vdW-DF2, so their agreement shows little. RPBE has no dispersion, so it binds large fragments too weakly, to the slab and to each other. A star marks what is adsorbed. Energies are electronic, with no zero-point energy unless they say so. PET-MAD ran with D3 dispersion. The slab is Al32Rh32, with its lowest 32 atoms held, in a cell of 1.01 nm² by 25 Å, with a dipole correction. Its k-mesh is 2×2 shifted for structures and 3×3 for energies, which are extrapolated from a Gaussian smearing of 0.2 eV. Each energy had a search for lower electronic states. rev-vdW-DF2's also tested for a magnet, and the other methods have spin only where it found one. In a bond or a structure the slab's atoms are marked (s) and the layer's (l), and z is from the slab's highest atom under the layer alone. Atoms count as bonded within 1.22 times the sum of their covalent radii plus 0.1 Å, and hollows of different stacking aren't told apart. Wavenumbers are with the slab held still, so by the reduced mass the stretch of a bond to one of its atoms is too low, by up to about half where that atom is much the lighter. The layer is held still too, so the stretch of a heavy atom's bond to one of its light atoms can be several times too low. The layer's copies are spectators, and whatever the equation names is added to them. Every structure has that same count, which stay whole on the slab but are arranged anew, and its energy is taken against the layer alone, as its own search arranged it, which needn't be the lowest way. What is added can squeeze the spectators into the rest of a small cell, which can cost more than on a wide face at this coverage. Only a metal atom that is added, bare or in a complex, may bond to spectators, and not if one of its ligands is their like. Any other bond to one counts as another species, and so as another step. Whether such a layer would form, or last at a process's temperature, isn't tested here.", "the_layer_alone_in_rev-vdW-DF2": {"copies_by_their_bonds": {"O to 2 Al and 1 Rh": 6}}, "known_errors": ["Against 9 binding energies of H, O and small molecules on Ru, Rh and Ir, derived from measurements, the mean absolute error was 0.33 eV (29% of the mean size) in rev-vdW-DF2, 0.49 (43%) in r²SCAN+rVV10, 0.33 (29%) in optB88-vdW and 0.29 (25%) in RPBE. In rev-vdW-DF2, all of them were too strong. RPBE's error is mostly that of NH₃ and two alkanes, which it binds too weakly or not at all. In rev-vdW-DF2, 7 differences between them of over 0.2 eV (0.61 on average) were 25% off, and 100% had the right sign. So rev-vdW-DF2 missed our pass mark (0.2 eV and 25%, with differences under 50% off and 85% right in sign). Trends between faces are barely tested. No measured case had a halogen, a precursor or a large ligand, or was on Mo or a compound.", "That check is of clean faces. Among spectators only two values were checked, water's binding among O on Ru and CO's barrier to burning among O on Rh (with 0.44 of a layer, against the measured 0.5), and the mean absolute error was 0.18 eV (20% of the mean size) in rev-vdW-DF2, 0.33 (37%) in r²SCAN+rVV10, 0.18 (21%) in optB88-vdW and 0.27 (30%) in RPBE. These are too few for a pass.", "A lower arrangement may exist. A fragment that is no step's reactant has seldom had such a start.", "Of 161 random states and tops on covered faces, a search twice as long from another seed found one lower by over 0.1 eV for 29 (18%), by 1.12 eV at most, and only a higher one for 25. It found one for 1 of the 2 that had none.", "In 14 random cases with no spin in the narrower cells, VASP's r²SCAN+rVV10 gave the saddles' heights over their two ends within 0.008 eV of this program's on average (1.0% of their mean size), and 0.04 eV at worst."], "search": "The learned potential PET-MAD relaxed 72 starts, and then 32 changes to the lowest. Some were set aside, as it broke up (2 starts); it bonded to a spectator (1 start). Another learned potential relaxed the lowest again. DFT relaxed 5 of the proposed structures.", "reaction": "5 CH4(g) + 2 H2O(g) → CH3C(O)CC(CH3)O* + 9 H2(g)", "its_energy_eV": {"covered": {"rev-vdW-DF2": 4.42, "r²SCAN+rVV10": 4.97, "optB88-vdW": 4.07, "RPBE": 6.44, "range": "2.37 eV, 48% of their mean size (0.90 eV without RPBE)", "signs": "agree"}, "clean": {"rev-vdW-DF2": 4.33, "r²SCAN+rVV10": 4.92, "optB88-vdW": 4.14, "RPBE": 6.39}}, "rise_from_the_clean_face_eV": {"rev-vdW-DF2": 0.09, "r²SCAN+rVV10": 0.05, "optB88-vdW": -0.06, "RPBE": 0.05, "range": "0.15 eV, of values near zero (0.15 eV without RPBE)", "signs": "differ"}, "in_rev-vdW-DF2": {"bonded": "O to 1 Al (×2); C to 1 Rh", "bonded_on_the_clean_face": "O to 1 Al (×2); C to 2 Rh", "bonds_to_the_slab_Å": {"O6–Al(s)": [1.82], "C7–Rh(s)": [2.19], "O13–Al(s)": [1.84]}, "own_bonds_Å": {"C1–C5": 1.5, "C5–O6": 1.3, "C5–C7": 1.42, "C7–C8": 1.41, "C8–C9": 1.5, "C8–O13": 1.31}, "bader_charge_e": -1.22, "bader_charges_e": {"C1": 0.02, "C5": 0.71, "O6": -1.29, "C7": -0.26, "C8": 0.67, "C9": 0.02, "O13": -1.3}, "work_function_eV": {"the_layer_alone": 5.78, "with_it": 4.71}, "to_the_nearest_spectators_Å": ["O6–O(l) 2.70", "O6–O(l) 2.99", "C5–O(l) 3.49"], "structure_Å": "C1 0.00 0.00 3.71; H2 -0.35 1.01 3.95; H3 -0.88 -0.62 3.48; H4 0.50 -0.46 4.58; C5 0.88 -0.07 2.49; O6 1.23 -1.29 2.19; C7 1.17 1.01 1.63; C8 1.22 2.31 2.16; C9 1.53 2.67 3.59; H10 0.71 3.27 4.01; H11 1.74 1.81 4.23; H12 2.42 3.32 3.57; O13 1.15 3.36 1.39; Al(s) 2.19 -1.54 0.67; Rh(s) 1.47 0.73 -0.52; Al(s) 0.75 3.17 -0.39; O(l) 2.08 -3.31 0.63; O(l) 3.85 -0.91 0.82; O(l) -2.09 -0.35 0.69"}, "doubts": ["Some of these results are doubtful; see the notes after them."], "notes_on_the_results": {"doubts": ["CH3C(O)CC(CH3)O*, with the layer, moves an atom of the slab by about 1.23 Å, so it doesn't simply lie on the face as that was cut."]}, "run_times": ["a search for a fragment's layers with the learned potential PET-MAD (82 atoms): 1,553 s on 16 vCPUs (AMD EPYC).", "anneals by molecular dynamics, and relaxations with a learned potential, and not DFT (70 atoms): 124 s on one shared H100.", "relaxations with a learned potential, and not DFT, 2 runs (70 to 83 atoms): 1 to 3 s each on one shared H100.", "rev-vdW-DF2 relaxation of a slab in our DFT code, 10 runs (70 to 83 atoms): 31 to 230 s each on 16 vCPUs (AMD EPYC, Intel Xeon).", "rev-vdW-DF2 single point on a slab in our DFT code, with a search for lower electronic states, 4 runs (70 to 83 atoms): 28 to 274 s each on 16 vCPUs (AMD EPYC, Intel Xeon).", "a search for a fragment's poses with the learned potential PET-MAD (77 atoms): 508 s on 16 vCPUs (Intel Xeon).", "a search for a fragment's poses among spectators with the learned potential PET-MAD (83 atoms): 347 s on 16 vCPUs (AMD EPYC).", "r²SCAN+rVV10 single point on a slab in our DFT code, with a search for lower electronic states, 2 runs (70 to 83 atoms): 85 to 170 s each on 16 vCPUs (AMD EPYC).", "optB88-vdW single point on a slab in our DFT code, with a search for lower electronic states, 2 runs (70 to 83 atoms): 52 to 98 s each on 16 vCPUs (Intel Xeon).", "RPBE single point on a slab in our DFT code, with a search for lower electronic states, 2 runs (70 to 83 atoms): 24 to 37 s each on 16 vCPUs (AMD EPYC).", "rev-vdW-DF2 force constants of an adsorbate by finite differences in our DFT code, 3 runs (83 atoms): 395 to 661 s each on 16 vCPUs (Intel Xeon)."]}